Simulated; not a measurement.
{"formula": "TlCl2", "space_group": "I4_1/a", "property": "effective masses", "method": {"name": "r²SCAN+rVV10 without spin–orbit coupling or phonons, as the bare bands' conductivity masses, averaged over each edge's carriers at 300 K", "program": "The DFT code and BoltzTraP2 26.3.1", "known_error": "We have no test on bands as narrow as its holes', whose masses depend strongly on the functional, and whose real carriers often hop as small polarons, while in our tests the electrons' masses of 12 semiconductors were 8% off HSE06's."}, "notes": ["A carrier's mass is the harmonic mean over directions.", "The distance to the next band is the least at one k-point, among the states within 0.1 eV of the edge.", "Coordinates of k are in the reciprocal axes of the conventional cell.", "The remaining notes are on the crystal's structure and ground state.", "The gap of a halide in r²SCAN+rVV10 is typically 25 to 35% too narrow, by our tests."], "structure": {"origin_choice": 2, "cell": {"a": 6.975, "c": 15.058}, "sites": [["Tl", "4a", 0, 0.25, 0.125], ["Tl", "4b", 0, 0.25, 0.625], ["Cl", "16f", 0.1708, 0.0082, 0.2141]], "relaxed_in": "r²SCAN+rVV10", "starting_structure": "a calculated one from the Materials Project"}, "values": {"electron_mass_mₑ": 1.3, "electron_masses_by_direction_mₑ": {"in the ab plane": 1.1, "along c": 2.0}, "electron_density_of_states_mass_mₑ": 3.3, "effective_density_of_conduction_states_at_300_K_per_cm3": 1.5e+20, "conduction_bottom_at": "near k = (0.33, 0.3, 1)", "distance_to_the_next_conduction_band_eV": 0.3, "hole_mass_mₑ": 6.2, "hole_masses_by_direction_mₑ": {"in the ab plane": 7.7, "along c": 4.5}, "hole_density_of_states_mass_mₑ": 9.4, "effective_density_of_valence_states_at_300_K_per_cm3": 7.3e+20, "valence_top_at": "near k = (0.36, 0.07, 0)", "distance_to_the_next_valence_band_eV": 0.06}, "ground_state": {"method": "r²SCAN+rVV10", "program": "dft", "energy_above_hull_meV_per_atom": 12, "magnetic_order": "none"}, "run_times": {"this_property": ["r²SCAN+rVV10 single point with band energies, 3 runs (12 atoms, 32 k-points): from 6 s (bands at 2 k-points) to 9 s (bands at 25 k-points) on 4 vCPUs (AMD EPYC), summing to 24 s.", "r²SCAN+rVV10 single point with band energies, 4 runs (12 atoms, 32 k-points): from 14 s (bands at 182 k-points) to 15 s (bands at 320 k-points) on 16 vCPUs (AMD EPYC), summing to 57 s.", "BoltzTraP2, band interpolation and Boltzmann transport (12 atoms, 4 bands, 446 irreducible k-points): 16 s on 4 vCPUs (AMD EPYC).", "Together these used 18 vCPU-minutes."]}}